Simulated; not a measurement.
{"formula": "PmAcS3", "space_group": "Pnma", "property": "relaxed structure and formation energy", "method": {"name": "r²SCAN+rVV10", "program": "our DFT code", "known_error": "On compounds with a large volume per atom in our tests, it missed measured formation enthalpies by 0.06 eV per atom and volumes by 1.7% on average."}, "notes": ["A learned potential took the relaxation's first steps, and DFT finished it. No distortion of lower symmetry was looked for, except any that an order of spins or orbitals brings, so the crystal may be unstable against one.", "The values with spin–orbit coupling rest on a further run, with no atom moved. All the others leave it out. In our tests on six compounds, our DFT code and VASP differed by 0.01 eV per atom on average in the coupling's effect on the formation energy.", "The hull is built from a list of measured and predicted phases of these elements, in the same method. Most of those were relaxed by a learned potential and then loosely by DFT, which in a few left the potential's cell as it was.", "The density takes Pm's mass number as 145.", "A label such as S1 counts that element's sites, in the structure's order.", "The formation energy is relative to double hcp Pm, fcc Ac and orthorhombic S₈.", "Our list of phases has no other structure of this formula, so none was compared.", "Pm is calculated as trivalent, with its 4f electrons held in the core, so their moment and levels are left out. Its PAW file is pslibrary's, regenerated with an added f projector that was set by agreement with VASP.", "Holding 4f in the core leaves false steps in formation energy from one lanthanide to the next. The energy above the hull mostly cancels these steps. A frozen 4f shell overstates the lanthanides' contraction. In our r²SCAN tests against measured cells, insulators' volumes were typically 2% too large with Pr or Nd and 1 to 2% too small with Dy to Tm, against 0.5% too large with Y, La or Lu.", "Promethium and actinium have no stable isotopes, so this crystal is radioactive.", "The gap in r²SCAN+rVV10 is typically 20 to 30% too narrow, by our tests.", "Its values with spin–orbit coupling are our DFT code's without it, plus the changes that VASP finds in r²SCAN, since our DFT code can't add it with our PAW files that hold 4f electrons in the core."], "structure": {"cell": {"a": 7.628, "b": 4.199, "c": 15.85}, "sites": [["Pm", "4c", 0.2301, 0.25, 0.0445], ["Ac", "4c", 0.3569, 0.25, 0.801], ["S", "4c", 0.1281, 0.25, 0.4416], ["S", "4c", 0.3492, 0.25, 0.2149], ["S", "4c", 0.4879, 0.25, 0.6047]], "relaxed_in": "r²SCAN+rVV10", "before_relaxation": {"source": "a calculated one from the Alexandria database", "space_group": "Pnma", "cell": {"a": 7.661, "b": 4.207, "c": 15.945}, "sites": [["Pm", "4c", 0.2306, 0.25, 0.0444], ["Ac", "4c", 0.3546, 0.25, 0.8008], ["S", "4c", 0.1279, 0.25, 0.441], ["S", "4c", 0.3508, 0.25, 0.2147], ["S", "4c", 0.4867, 0.25, 0.6044]]}}, "values": {"formation_energy_eV_per_atom": -2.498, "energy_above_hull_meV_per_atom": 0, "band_gap_eV": 1.35, "gap_is_direct": true, "least_direct_gap_eV": 1.35, "density_g_per_cm3": 6.13, "volume_Å3_per_atom": 25.38, "magnetic_order_without_4f_moments": "none", "formation_energy_with_spin_orbit_eV_per_atom": -2.481, "band_gap_with_spin_orbit_eV": 1.31, "least_direct_gap_with_spin_orbit_eV": 1.31, "dimensions_of_bonding": 3, "is_polar": false, "nearest_neighbours_Å": {"Pm–S": 2.84, "Ac–S": 2.96}, "neighbours": {"Pm": "7 S at 2.84 to 3.04 Å", "Ac": "8 S at 2.96 to 3.27 Å", "S1": "3 Pm (2 at 2.87 and 1 at 3.04 Å) and 2 Ac at 3.06 Å", "S2": "1 Pm at 2.85 Å and 4 Ac (2 at 2.96 and 2 at 3.08 Å)", "S3": "3 Pm (2 at 2.84 and 1 at 3.00 Å) and 2 Ac at 3.19 and 3.27 Å"}, "shortest_distances_of_other_pairs_Å": {"Pm–Ac": 3.98}, "lowest_mixture_of_other_formulas": [{"formula": "Ac2S3", "space_group": "Pnma", "share_of_atoms": 0.5, "formation_energy_eV_per_atom": -2.557, "structure_is_by_analogy": true}, {"formula": "Pm2S3", "space_group": "Pnma", "share_of_atoms": 0.5, "formation_energy_eV_per_atom": -2.428, "structure_is_by_analogy": true}], "energy_above_that_mixture_meV_per_atom": -6}, "notes_on_the_results": {"notes": ["Through its 7 S, Pm shares a face with 1 Ac, edges with 6 Pm and 4 Ac, and corners with 5 Ac. Through its 8 S, Ac shares faces with 1 Pm and 4 Ac, edges with 4 Pm, and corners with 5 Pm and 4 Ac.", "No moments survive from a start with parallel spins.", "The band gap is direct, at Γ.", "In VASP's r²SCAN, the gap with spin–orbit coupling is 1.36 eV, against 1.40 eV without it."]}, "run_times": {"relaxation_and_ground_state": ["The learned potential PET-OMat, first guess at the structure, which DFT may not use (20 atoms): 15 s on 4 vCPUs (AMD EPYC).", "Our DFT code, r²SCAN+rVV10 single point (20 atoms, 24 k-points, spin-polarised): 90 s on 4 vCPUs (Intel Xeon).", "Our DFT code, r²SCAN+rVV10 single point (20 atoms, 80 k-points): 27 s on 16 vCPUs (Intel Xeon).", "Our DFT code, r²SCAN+rVV10 relaxation (20 atoms, 24 k-points, 6 steps): 70 s on 16 vCPUs (Intel Xeon).", "Our DFT code, r²SCAN+rVV10 single point with band energies, 2 runs (20 atoms, 24 k-points): 10 s (bands at 15 k-points) and 36 s (bands at 44 k-points) on 16 vCPUs.", "Our DFT code, r²SCAN+rVV10 single point with band energies (20 atoms, 24 k-points, bands at 7 k-points): 40 s on 4 vCPUs (Intel Xeon)."]}}